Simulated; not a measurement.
{"formula": "Ni2CrV3(PO4)6", "space_group": "P1", "property": "refractive index and optical absorption", "method": {"name": "r²SCAN+U by independent particles, moved to HSE06's gap, without excitons, local fields, phonons or spin–orbit coupling", "program": "dft", "known_error": "We have no test on magnets, and in our tests on 54 other crystals with direct gaps over 1.2 eV, it missed the refractive index measured below the gap by 3% on average."}, "notes": ["HSE06 can hold up moments and open a false gap in a compound that is really a metal, as many with one d electron or a mixed valence are.", "The onsets share the error of HSE06's gap. In our tests on 44 magnetic insulators of 3d metals, HSE06 missed the measured gap, mostly an edge of absorption, by 0.7 eV on average, and was usually too wide.", "Coordinates of k are in the reciprocal axes of the conventional cell.", "The remaining notes are on the crystal's structure and ground state.", "In our tests on oxides, the gap in r²SCAN with a U missed measured ones by 0.5 eV on average, and was about as often too wide as too narrow.", "r²SCAN+U can choose the wrong magnetic order, or give one to a crystal that really has none.", "With a U, an order of the d orbitals can distort a crystal far more than it really does."], "caution": "Some of these results are doubtful; see the notes after them.", "values": {"refractive_index_at_long_wavelengths": 1.98, "electronic_permittivity": 3.94, "refractive_index_at_589_nm": 1.69, "refractive_index_at_589_nm_by_polarisation": {"at 17° from c": 1.54, "at 44° from a": 1.72, "at 45° from b": 1.79}, "birefringence_at_long_wavelengths": 0.181, "birefringence_at_589_nm": 0.253, "abbe_number": null, "onset_of_direct_absorption_at_1_per_μm_eV": 1.5, "onset_above_band_gap_eV": 0.01, "onset_of_direct_absorption_at_10_per_μm_eV": 1.52, "direct_absorption_at_589_nm_per_μm": 1.2, "efficiency_of_an_ideal_solar_cell_0.5_μm_thick_by_direct_absorption_percent": 23.6}, "structure": {"cell": {"a": 8.337, "b": 8.346, "c": 8.366, "alpha": 61.11, "beta": 61.24, "gamma": 61.25}, "sites": [["Ni", "1a", 0, 0, 0], ["Ni", "1a", 0.4992, 0.4996, 0.5007], ["Cr", "1a", 0.8599, 0.86, 0.8608], ["V", "1a", 0.142, 0.1385, 0.14], ["V", "1a", 0.3558, 0.3566, 0.3583], ["V", "1a", 0.6422, 0.6427, 0.6442], ["P", "1a", 0.0429, 0.7493, 0.4603], ["P", "1a", 0.2488, 0.5432, 0.9567], ["P", "1a", 0.4584, 0.0423, 0.749], ["P", "1a", 0.544, 0.9554, 0.2498], ["P", "1a", 0.749, 0.4586, 0.044], ["P", "1a", 0.9552, 0.2496, 0.5451], ["O", "1a", 0.0077, 0.8123, 0.6178], ["O", "1a", 0.0522, 0.9086, 0.261], ["O", "1a", 0.0907, 0.7424, 0.9456], ["O", "1a", 0.1168, 0.3206, 0.5005], ["O", "1a", 0.185, 0.3849, 0.9916], ["O", "1a", 0.2432, 0.5872, 0.4393], ["O", "1a", 0.2595, 0.051, 0.9061], ["O", "1a", 0.3197, 0.4973, 0.1174], ["O", "1a", 0.3868, 0.9919, 0.1836], ["O", "1a", 0.4123, 0.5609, 0.7577], ["O", "1a", 0.4393, 0.2426, 0.5862], ["O", "1a", 0.4978, 0.1163, 0.3205], ["O", "1a", 0.5042, 0.8827, 0.6755], ["O", "1a", 0.5604, 0.7562, 0.4135], ["O", "1a", 0.5861, 0.4383, 0.2436], ["O", "1a", 0.6165, 0.0065, 0.8123], ["O", "1a", 0.6763, 0.5041, 0.8843], ["O", "1a", 0.7427, 0.945, 0.0914], ["O", "1a", 0.7555, 0.4131, 0.5641], ["O", "1a", 0.8121, 0.6165, 0.0091], ["O", "1a", 0.8835, 0.6764, 0.5044], ["O", "1a", 0.9079, 0.2596, 0.053], ["O", "1a", 0.9445, 0.0913, 0.7442], ["O", "1a", 0.9925, 0.1873, 0.3868]], "relaxed_in": "r²SCAN+U (U = 2.4 eV on Ni, 1 eV on Cr and 1 eV on V)", "starting_structure": "a calculated one from the Materials Project"}, "ground_state": {"method": "r²SCAN+U", "program": "dft", "energy_above_hull_meV_per_atom": 17, "magnetic_order": "ferromagnetic", "kind_of_order_is_decided_in_this_method": false}, "notes_on_the_results": {"notes": ["Every transition is moved up by 1.20 eV, which makes the least direct gap 1.50 eV, as in HSE06. That is also its band gap, to within 0.02 eV.", "The transition across r²SCAN+U's least direct gap, at the zone-boundary point k = (0.5, 0, 0.5), is weak: its Kane energy 2|p|²/m is 0.03 eV, as a mean over polarisations. No transition at that point up to 3.0 eV higher has a mean Kane energy of 1 eV. But absorption is strong just above that gap, so the transition across the least direct gap doesn't describe the edge.", "The polarisations' onsets lie close together: their spread, from where one reaches 1 per μm to where all do, is 0.03 eV.", "Up to 8 eV, the mean ε₂, smoothed, has 5 peaks, of which the lowest in energy and the most prominent are 3.1 at 1.6 eV, 0.70 at 2.8 eV, 1.8 at 4.1 eV and 2.1 at 5.0 eV.", "Light of 589 nm lies above the direct gap, so the index there is the real part of a complex one, which we haven't tested and which can change fast with the wavelength. The mean index rises by 0.5207 from 656 to 486 nm, for an Abbe number of 1.3, which doesn't count, since the crystal absorbs at or near those wavelengths.", "Sunlight (AM1.5G) offers 29.4 mA/cm² above the band gap of 1.49 eV, of which a film 500 nm thick on a mirror, with no reflection at its front, absorbs 21.7. With only the radiative loss of a perfect absorber with that gap, a film's efficiency would be 23.6%. That is as uncertain as the absorption near the edge.", "The shift exceeds the gap that it corrects, so the strength of the absorption near the edge is uncertain. Where that absorption is strong, the index is uncertain too, even at long wavelengths. In a magnet one shift for all transitions is crude, and those within an ion's own shell, which colour many such crystals, are missing.", "The remaining notes are on the crystal's structure and ground state.", "The crystal's structure is within 0.1 Å of space group R3.", "The crystal's relaxation began in space group R3 with 36 atoms in the primitive cell, and didn't keep that symmetry.", "The magnetic order is undecided, since the lowest states are too close to rank with confidence."]}, "run_times": {"this_property": ["HSE06 single point with band energies (36 atoms, 3×3×3 k-mesh, bands at 8 k-points, spin-polarised): 4.1 min on 32 vCPUs (AMD EPYC).", "r²SCAN+U single point with independent-particle optics, 2 runs (36 atoms, 120 k-points, spin-polarised): 7.4 min (1 k-point for the optics, 71 empty bands) and 1.7 h (127 empty bands) on 16 vCPUs (AMD EPYC).", "Together these used 31 vCPU-hours."]}}